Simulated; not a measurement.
{"formula": "Mg3PN", "space_group": "P4/mbm", "property": "spin–orbit splittings at the band edges", "method": {"name": "r²SCAN with spin–orbit coupling", "program": "dft", "known_error": "In our tests on 11 semiconductors with no atom heavier than tellurium, r²SCAN's split-off energies were typically 5% under the measured ones (in Carrier and Wei, arXiv:cond-mat/0403409), while its gaps are usually too narrow, and its spin splittings have had only one test against measurement (Sakano et al., arXiv:1205.3005)."}, "notes": ["The bands, and so the gap, were made self-consistent with spin–orbit coupling, with no atom moved.", "The crystal has an inversion, which with time reversal keeps every level twofold, so no band's spins are split.", "The remaining notes are on the crystal's structure and ground state.", "The gap in r²SCAN is typically 20 to 30% too narrow, by our tests."], "values": {"r²SCAN_gap_without_the_coupling_eV": 1.97, "r²SCAN_gap_with_the_coupling_eV": 1.96, "valence_top_at": "Γ", "conduction_bottom_at": "Γ", "valence_spin_splitting_meV": 0, "valence_spin_splitting_coefficient_α_eV_Å": 0, "conduction_spin_splitting_meV": 0, "conduction_spin_splitting_coefficient_α_eV_Å": 0}, "structure": {"cell": {"a": 5.858, "c": 4.184}, "sites": [["Mg", "2a", 0, 0, 0], ["Mg", "4h", 0.2059, 0.7059, 0.5], ["P", "2d", 0, 0.5, 0], ["N", "2b", 0, 0, 0.5]], "relaxed_in": "r²SCAN", "starting_structure": "a calculated one from the Open Quantum Materials Database"}, "ground_state": {"method": "r²SCAN", "program": "dft", "energy_above_hull_meV_per_atom": 0, "magnetic_order": "none"}, "notes_on_the_results": {"notes": ["Without the coupling, the valence edge at Γ has three levels within 243 meV. With it, the second pair of levels there lies 26 meV lower than the first, and the third 258 meV lower. The closest fit to one threefold level has a split-off energy of 41 meV. That doesn't count as a value, since unrelated levels can fit so small an energy by chance.", "Without the coupling, the conduction edge isn't a threefold level that lies clear of the other bands, so it gets no split-off energy."]}, "run_times": {"this_property": ["r²SCAN+SOC single point with band energies (10 atoms, 72 k-points, with a search for the band edges over many further k-points): 6 s on 16 vCPUs (AMD EPYC)."]}}